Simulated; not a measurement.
{"material": "amorphous Ag₁₉Si₇Te₇₄", "family": "selector and phase-change alloys", "design": {"base": "Te", "second": "Si", "second_percent": 7, "third": "Ag", "third_percent": 19, "fourth": null, "fourth_percent": 0}, "nominal_atomic_percent": {"Ag": 19.0, "Si": 7.0, "Te": 74.0}, "method": "One cell of this glass, which learned potentials quenched from the melt and DFT then relaxed. One cell's values scatter about the glass's. The melts were cooled under a load, which was chosen to bring six trial glasses near their measured densities. So fast a quench leaves more disorder than a real glass has, and the composition may really crystallise or unmix. VASP then calculated the cells in r²SCAN+rVV10 at one k-point, without spin. A cell counts as relaxed if no force is over 0.15 eV/Å. A learned potential proposes how the ions follow a strain or a field, and directions in which it slides are pinned. That can leave one cell's modulus a fifth too high. The moduli are Voigt's averages, an upper bound. Neighbours are counted within 0.4 Å of the sum of their covalent radii but not across four-membered rings, and their means are over the atoms. The mean bond length averages each kind of bond's median. The formation energy is from the elements' crystals and molecules, whose runs had their own cutoff and k-meshes, with no correction. The electrons' responses are plain r²SCAN's. The spectrum is of independent electrons on a finer mesh, with the empty bands raised by HSE06's shift. Tauc's line is fitted where α is 100,000 to 400,000 per cm. The index is at 1550 nm, from that spectrum alone. The index leaves out the defects' absorption, below the Tauc gap or under 0.25 eV in r²SCAN. A nearly gapless cell's index can be a fifth from the others'.", "check_against_measurements": {"summary": "Against measurements on chalcogenide films and glasses, this method's mean error, and its root-mean-square error in a change, were: density 3% low and 4% (32 cases, and 1 with no value); Young's modulus 14% low and 20% (32 cases); index 7% high and 11% (18 cases); dielectric constant κ 4% high and 24% (8 cases, and 2 with no value); Tauc gap 22% low and 29% (27 cases). Over amorphous materials of all sorts, they were 1% high and 2% for 50 bond lengths, and 1% high and 13% for 53 coordination numbers. Between like materials the Tauc gap did no better than predicting no change. There were too few cases to judge dielectric constant κ. No formation energy or thermal conductivity was compared.", "properties": {"density": {"bar": "met", "least_change_taken_as_resolved": "10%"}, "Young's modulus": {"bar": "missed, with an error in a change of 20%, against a bar of 13% and 44% for predicting no change", "least_change_taken_as_resolved": "22%"}, "refractive index": {"bar": "missed, with an error in a change of 11%, against a bar of 3.5% and 22% for predicting no change", "least_change_taken_as_resolved": "13%"}, "mean bond length": {"bar": "missed, with an error in a change of 2.7% among films, against a bar of 2% and 22% for predicting no change", "least_change_taken_as_resolved": "4%"}, "mean coordination number": {"bar": "missed, with an error in a change of 13% (15% among films), against a bar of 10% and 69% for predicting no change", "least_change_taken_as_resolved": "17%"}}, "failed": {"Tauc gap, between like materials": "an error in a change of 29%, against a bar of 9% and 24% for predicting no change"}}, "atoms_in_the_cell": {"Ag": 18, "Si": 7, "Te": 72}, "density_g_per_cm3": 6.108, "youngs_modulus_gpa": 29.247, "mean_coordination": 3.381, "mean_bond_length_angstrom": 2.803, "formation_energy_ev_per_atom": 0.047, "bulk_modulus_gpa": 23.387, "shear_modulus_gpa": 11.322, "failures": [], "structure_from_the_learned_potential": {"cubic_cell_side_angstrom": 14.36, "positions_angstrom": {"Ag": [[4.501, 5.426, 6.63], [7.489, 10.414, 8.344], [13.116, 3.743, 9.73], [4.869, 3.716, 0.711], [10.85, 5.607, 9.491], [7.226, 11.032, 5.627], [0.213, 9.109, 12.997], [9.106, 6.031, 13.219], [0.195, 6.7, 8.256], [5.467, 10.103, 13.822], [13.062, 1.018, 0.138], [6.256, 0.785, 10.728], [11.365, 12.541, 7.086], [4.541, 6.313, 10.789], [9.121, 2.031, 2.368], [3.934, 2.096, 11.715], [8.417, 7.653, 8.843], [5.763, 12.436, 9.77]], "Si": [[9.892, 2.563, 5.512], [3.454, 11.756, 1.671], [1.289, 6.721, 4.836], [9.295, 13.148, 10.035], [11.999, 5.777, 6.199], [4.493, 9.202, 7.914], [1.348, 13.407, 4.813]], "Te": [[7.552, 12.757, 11.814], [3.906, 5.886, 13.582], [3.606, 12.645, 4.05], [13.306, 0.073, 7.431], [11.245, 4.105, 11.861], [1.049, 1.525, 4.275], [10.638, 10.281, 12.453], [3.836, 2.761, 4.256], [8.95, 4.647, 1.332], [3.243, 4.086, 9.946], [8.988, 13.257, 5.762], [10.907, 9.794, 4.238], [1.882, 7.694, 0.877], [8.953, 0.374, 0.204], [4.54, 9.528, 2.154], [8.636, 8.83, 1.946], [2.582, 5.753, 2.873], [9.664, 5.108, 5.371], [3.623, 14.359, 9.873], [7.126, 5.101, 11.351], [6.408, 5.619, 2.184], [5.86, 8.597, 9.962], [5.218, 7.911, 5.838], [6.39, 4.256, 4.709], [0.014, 12.526, 10.822], [3.661, 1.073, 7.281], [13.28, 9.997, 10.685], [11.249, 13.347, 0.044], [1.978, 8.974, 8.278], [9.959, 12.211, 3.281], [12.991, 10.675, 5.884], [9.899, 7.865, 11.276], [10.857, 7.2, 0.991], [1.732, 5.039, 6.588], [13.112, 6.53, 12.584], [13.032, 3.56, 6.909], [11.341, 14.309, 11.037], [9.462, 1.838, 11.782], [0.29, 2.338, 12.614], [2.629, 2.037, 14.142], [11.385, 1.273, 3.911], [1.239, 11.347, 0.434], [13.658, 12.549, 3.673], [8.303, 10.678, 14.185], [10.059, 11.052, 8.971], [12.415, 9.61, 0.515], [0.774, 0.182, 1.813], [14.213, 5.374, 0.49], [2.083, 9.08, 5.318], [2.319, 8.293, 11.291], [4.919, 13.025, 0.073], [7.633, 1.596, 4.835], [0.259, 9.455, 2.535], [11.964, 7.578, 7.898], [6.216, 7.353, 13.958], [11.927, 3.533, 0.658], [13.179, 6.785, 4.13], [8.014, 8.359, 6.168], [6.472, 2.776, 12.754], [2.392, 12.831, 12.529], [10.638, 2.046, 7.869], [6.815, 11.093, 2.916], [0.708, 5.644, 10.75], [4.998, 11.582, 7.298], [4.845, 1.316, 2.099], [1.265, 12.825, 7.236], [0.299, 1.41, 9.963], [4.071, 10.602, 11.472], [8.046, 0.35, 8.464], [8.251, 4.822, 8.796], [12.71, 3.667, 3.352], [5.237, 3.231, 8.154]]}}, "structure_relaxed_by_dft": {"cubic_cell_side_angstrom": 14.548, "positions_angstrom": {"Ag": [[4.529, 5.383, 6.9], [7.694, 10.591, 8.34], [13.339, 3.928, 9.743], [4.678, 3.855, 0.546], [11.022, 5.824, 9.722], [7.228, 11.369, 5.684], [0.256, 9.368, 13.01], [9.608, 6.1, 13.37], [0.313, 6.73, 8.385], [5.606, 9.995, 14.167], [13.027, 1.172, 0.281], [6.302, 0.747, 10.817], [11.343, 12.74, 7.146], [5.169, 6.187, 10.488], [9.173, 2.173, 2.465], [3.878, 2.047, 11.69], [8.694, 7.825, 8.693], [5.906, 12.494, 9.807]], "Si": [[9.97, 2.627, 5.635], [3.501, 11.61, 1.874], [1.295, 6.845, 4.932], [9.236, 13.313, 10.298], [12.175, 5.85, 6.32], [4.693, 9.219, 8.053], [1.277, 13.487, 4.825]], "Te": [[7.464, 12.886, 12.017], [3.876, 6.068, 13.43], [3.587, 12.753, 4.124], [13.458, 14.485, 7.578], [11.599, 4.185, 11.967], [1.01, 1.455, 4.392], [10.781, 10.362, 12.621], [3.899, 2.757, 4.251], [9.017, 4.72, 1.276], [3.485, 4.168, 9.962], [9.062, 13.486, 5.662], [10.844, 9.961, 4.114], [1.917, 7.803, 0.978], [8.652, 0.135, 0.74], [4.685, 9.419, 2.333], [8.769, 8.776, 1.93], [2.572, 5.887, 2.942], [9.78, 5.211, 5.544], [3.679, 14.419, 9.983], [7.558, 4.903, 11.636], [6.343, 5.616, 1.942], [6.163, 8.677, 10.06], [5.45, 7.82, 6.078], [6.365, 4.377, 4.62], [14.472, 13.219, 11.72], [3.712, 0.971, 7.413], [13.629, 10.776, 10.85], [11.088, 13.792, 14.397], [2.17, 8.966, 8.37], [9.825, 12.436, 3.09], [12.909, 10.936, 5.794], [9.834, 8.026, 11.403], [11.044, 7.365, 0.997], [1.764, 5.086, 6.611], [13.561, 6.743, 12.603], [13.119, 3.563, 7.017], [11.216, 0.035, 11.568], [9.546, 2.294, 11.784], [0.266, 2.206, 12.819], [2.672, 1.928, 14.219], [11.496, 1.382, 4.012], [1.375, 11.409, 0.456], [13.774, 12.675, 3.608], [8.489, 10.709, 14.413], [10.19, 11.314, 9.188], [12.575, 9.745, 0.391], [0.654, 0.371, 1.855], [14.336, 5.648, 0.468], [1.934, 9.252, 5.553], [2.53, 8.359, 11.644], [5.161, 12.785, 0.322], [7.647, 1.774, 4.97], [0.351, 9.631, 2.583], [12.255, 7.659, 8.025], [6.268, 7.318, 13.871], [12.028, 3.735, 0.671], [13.363, 6.855, 4.236], [8.178, 8.676, 6.068], [6.281, 2.685, 12.889], [2.986, 13.017, 13.02], [10.702, 2.031, 7.998], [6.869, 11.187, 2.918], [0.868, 5.559, 10.836], [5.048, 11.634, 7.391], [4.911, 1.482, 2.036], [1.223, 12.896, 7.273], [14.469, 1.193, 10.052], [4.293, 10.571, 11.687], [8.191, 0.368, 8.623], [8.449, 5.056, 8.867], [12.835, 3.78, 3.416], [5.391, 3.059, 8.199]]}}, "run_times": ["melt and quench on the learned potential PET-MAD-S 1.6 (with VASP's single points, to correct its pressure), 6 runs (97 to 103 atoms): 6,626 to 7,553 s each on 4 vCPUs (AMD EPYC).", "r²SCAN+rVV10 relaxation in VASP, 6 runs (97 to 103 atoms): 880 to 1,740 s each on 16 vCPUs (AMD EPYC, Intel Xeon).", "a step, with no result, 4 runs: 127 to 158 s each on 16 vCPUs (AMD EPYC, Intel Xeon).", "r²SCAN+rVV10 elastic constants in VASP, 5 runs (97 to 103 atoms): 819 to 3,295 s each on 16 vCPUs (AMD EPYC, Intel Xeon).", "HSE06 levels in VASP, 4 runs (97 to 103 atoms): 281 to 412 s each on 16 vCPUs (AMD EPYC, Intel Xeon).", "r²SCAN optical spectrum in VASP, 4 runs (97 to 103 atoms): 593 to 1,045 s each on 16 vCPUs (AMD EPYC).", "r²SCAN+rVV10 elastic constants in VASP, with no result: 1,377 s on 16 vCPUs (Intel Xeon)."]}